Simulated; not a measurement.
{"formula": "Re2O5(SO4)2", "space_group": "Pba2", "property": "Bader charges", "method": {"name": "r²SCAN+rVV10, with Bader's analysis of the density", "program": "our DFT code", "known_error": "In our tests on over 100 crystals, our DFT code's and VASP's mean charges of an element differed by 0.01 e in the median, and by about 0.3 e at most, in perchlorates, where our DFT code's match a calculation with all the electrons."}, "notes": ["Sites are numbered by element in the order of the structure's list, and are given only where an element's atoms differ by 0.05 e or more.", "A Bader charge is not an oxidation state: in a salt it's usually smaller, and in an alloy it also counts how the atoms share the space.", "Our own script averages the atoms' charges, and gives any maximum of the density on a bond between two like atoms of a non-metal or metalloid to those atoms.", "The values leave out spin–orbit coupling.", "The remaining notes are on the crystal's structure and ground state.", "The gap in r²SCAN+rVV10 is typically 20 to 30% too narrow, by our tests.", "With spin–orbit coupling a gap in r²SCAN+rVV10 is usually too narrow, so it needn't be nearer the real one than the gap without."], "values": {"mean_charges_e": {"Re": 3.04, "S": 4.06, "O": -1.09}, "charges_of_unlike_sites_e": {"O1": -1.01, "O2": -1.37, "O3": -0.65, "O4": -1.24, "O5": -1.34, "O6": -0.65, "O7": -1.35}, "mean_basin_volumes_Å3": {"Re": 9.4, "S": 3.6, "O": 15.3}}, "structure": {"cell": {"a": 8.336, "b": 9.63, "c": 5.871}, "sites": [["Re", "4c", 0.1794, 0.1073, 0], ["S", "4c", 0.1358, 0.8244, 0.3337], ["O", "2a", 0, 0, 0.9217], ["O", "4c", 0.0375, 0.1463, 0.3068], ["O", "4c", 0.1101, 0.258, 0.8959], ["O", "4c", 0.159, 0.6868, 0.1973], ["O", "4c", 0.1808, 0.8062, 0.5639], ["O", "4c", 0.1929, 0.5506, 0.7995], ["O", "4c", 0.2328, 0.9294, 0.2096]], "relaxed_in": "r²SCAN+rVV10", "starting_structure": "a measured one from the Crystallography Open Database"}, "ground_state": {"method": "r²SCAN+rVV10", "program": "our DFT code", "energy_above_hull_meV_per_atom": 0, "magnetic_order": "none"}, "notes_on_the_results": {"notes": ["The basins leave out 5% of the cell, where the density is under 0.001 electrons per bohr³."]}, "run_times": {"this_property": ["Our DFT code, r²SCAN+rVV10 single point with Bader charges (34 atoms, 90 k-points): 54 s on 16 vCPUs (AMD EPYC)."]}}